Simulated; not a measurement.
{"formula": "TiIr2Pt", "space_group": "P4/mmm", "property": "Bader charges", "method": {"name": "r²SCAN, with Bader's analysis of the density", "program": "our DFT code", "known_error": "In our tests on over 100 crystals, our DFT code's and VASP's mean charges of an element differed by 0.01 e in the median, and by about 0.3 e at most, in perchlorates, where our DFT code's match a calculation with all the electrons."}, "notes": ["A Bader charge is not an oxidation state: in a salt it's usually smaller, and in an alloy it also counts how the atoms share the space.", "Our own script averages the atoms' charges, and gives any maximum of the density on a bond between two like atoms of a non-metal or metalloid to those atoms.", "Electrons between the atoms, as in an electride, count as an atom's unless the density has a maximum there.", "The values leave out spin–orbit coupling."], "structure": {"cell": {"a": 3.891, "c": 3.819}, "sites": [["Ti", "1a", 0, 0, 0], ["Ir", "2e", 0, 0.5, 0.5], ["Pt", "1c", 0.5, 0.5, 0]], "relaxed_in": "r²SCAN", "starting_structure": "a calculated one from the Alexandria database"}, "values": {"mean_charges_e": {"Ti": 1.66, "Ir": -0.51, "Pt": -0.64}, "mean_basin_volumes_Å3": {"Ti": 8.4, "Ir": 16.5, "Pt": 16.5}}, "ground_state": {"method": "r²SCAN", "program": "our DFT code", "energy_above_hull_meV_per_atom": 1, "magnetic_order": "none"}, "run_times": {"this_property": ["Our DFT code, r²SCAN single point with Bader charges (4 atoms, 3,456 k-points): 20 s on 4 vCPUs (AMD EPYC)."]}}